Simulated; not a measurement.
{"formula": "K3SiSe3", "space_group": "C2/m", "property": "band gap", "method": {"name": "HSE06, without phonons or spin–orbit coupling, but for the values that name the coupling", "program": "dft", "known_error": "In our tests on 150 semiconductors to which it gave 1 to 4 eV, HSE06 missed the measured gap by 0.3 eV on average, and was up to about 1 eV too narrow in ionic ones."}, "notes": ["HSE06's band edges were sought on its k-mesh, at points where the ground state's bands lie at or near their edges, and where its own levels pointed to a narrower gap. So a place that symmetry doesn't fix is usually taken from those bands, and is only rough.", "Coordinates of k are in the reciprocal axes of the conventional cell."], "caution": "The crystal's structure or ground state is in some doubt; see the notes after the results.", "structure": {"cell": {"a": 8.934, "b": 12.675, "c": 8.303, "beta": 116.54}, "sites": [["K", "4e", 0.25, 0.25, 0], ["K", "4h", 0, 0.1645, 0.5], ["K", "4i", 0.2846, 0, 0.3179], ["Si", "4i", 0.3871, 0, 0.852], ["Se", "4i", 0.1369, 0, 0.8672], ["Se", "8j", 0.0961, 0.3526, 0.297]], "relaxed_in": "r²SCAN+rVV10", "starting_structure": "a calculated one, made by putting other elements into a structure from the Materials Project or the Crystallography Open Database and relaxing it with the learned potential PET-OMat"}, "values": {"band_gap_eV": 3.66, "gap_type": "indirect", "valence_top_at": "near k = (0.58, 0, 0.14)", "conduction_bottom_at": "Γ", "least_direct_gap_eV": 3.76, "least_direct_gap_at": "near k = (0.26, 0, 0.29)", "band_gap_with_spin_orbit_eV": 3.63}, "ground_state": {"method": "r²SCAN+rVV10", "program": "dft", "energy_above_hull_meV_per_atom": 0, "band_gap_eV": 3.19, "magnetic_order": "none"}, "notes_on_the_results": {"notes": ["The gap with spin–orbit coupling is HSE06's, less the 0.03 eV that the coupling takes from the gap in r²SCAN on this structure.", "The remaining notes are on the crystal's structure and ground state.", "Learned potentials relaxed some other structures of this formula and put them higher, and DFT didn't calculate them, so one may still be lower."]}, "run_times": {"this_property": ["HSE06 single point with band energies (14 atoms, 18 k-points, bands at 9 k-points): 22 s on 16 vCPUs (AMD EPYC).", "r²SCAN single point, 2 runs (14 atoms): 9 s (3×3×3 k-mesh) and 19 s (84 k-points) on 4 vCPUs.", "r²SCAN single point with band energies, 2 runs (14 atoms, 3×3×3 k-mesh): 8 s (bands at 50 k-points) and 10 s (bands at 75 k-points) on 16 vCPUs (AMD EPYC).", "r²SCAN single point with band energies (14 atoms, 3×3×3 k-mesh, bands at 10 k-points): 13 s on 4 vCPUs (AMD EPYC).", "r²SCAN+SOC single point with band energies (14 atoms, 3×3×3 k-mesh, with a search for the band edges over many further k-points): 21 s on 16 vCPUs (AMD EPYC).", "Together these used 19 vCPU-minutes.", "Of these, the runs added for a study of the band edges with spin–orbit coupling (methods run: r²SCAN, r²SCAN+SOC) used 13 vCPU-minutes.", "A calculation may also rest on runs that weren't added for it."]}}